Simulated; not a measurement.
{"formula": "LaSn2Se4", "space_group": "Cmcm", "property": "relaxed structure and formation energy", "method": {"name": "r²SCAN+rVV10", "program": "dft"}, "notes": ["A learned potential took the relaxation's first steps, and DFT finished it. No distortion of lower symmetry was looked for, except any that an order of spins or orbitals brings, so the crystal may be unstable against one.", "The values with spin–orbit coupling rest on a further run, with no atom moved. All the others leave it out.", "The hull is built from a list of measured and predicted phases of these elements, in the same method. Most of those were relaxed by a learned potential and then loosely by DFT, which in a few left the potential's cell as it was.", "The states at the Fermi level are averaged over about 0.1 eV.", "A label such as Se1 counts that element's sites, in the structure's order.", "The formation energy is relative to double hcp La, grey Sn and trigonal Se.", "Our list of phases has no other structure of this formula, so none was compared."], "values": {"formation_energy_eV_per_atom": -1.062, "energy_above_hull_meV_per_atom": 96, "cohesive_energy_eV_per_atom": 4.2, "band_gap_eV": 0.0, "states_at_fermi_level_per_eV_per_atom": 0.46, "unenhanced_sommerfeld_coefficient_mJ_per_K2_per_mol_of_atoms": 1.09, "density_g_per_cm3": 6.0, "volume_Å3_per_atom": 27.37, "magnetic_order": "none", "formation_energy_with_spin_orbit_eV_per_atom": -1.056, "band_gap_with_spin_orbit_eV": 0.0, "states_at_fermi_level_with_spin_orbit_per_eV_per_atom": 0.46, "dimensions_of_bonding": 3, "is_polar": false, "nearest_neighbours_Å": {"Sn–Se": 2.82, "La–Se": 2.96}, "neighbours": {"La": "8 Se (2 at 2.96, 4 at 3.10 and 2 at 3.76 Å)", "Sn": "6 Se at 2.82 to 2.96 Å [SnSe₆ octahedron]", "Se1": "4 Sn at 2.86 Å and 2 La at 3.76 Å", "Se2": "2 Sn at 2.82 Å and 2 La at 2.96 Å", "Se3": "3 Sn (1 at 2.84 and 2 at 2.96 Å) and 2 La at 3.10 Å"}, "shortest_distances_of_other_pairs_Å": {"Sn–Sn": 3.97}, "lowest_mixture_of_other_formulas": [{"formula": "La2SnSe5", "space_group": "Pbam", "share_of_atoms": 0.571, "formation_energy_eV_per_atom": -1.667, "structure_is_by_analogy": true}, {"formula": "SnSe", "space_group": "Pnma", "share_of_atoms": 0.429, "formation_energy_eV_per_atom": -0.478, "structure_is_from": "the Materials Project"}], "energy_above_that_mixture_meV_per_atom": 96}, "structure": {"cell": {"a": 4.122, "b": 13.456, "c": 13.817}, "sites": [["La", "4c", 0, 0.1098, 0.25], ["Sn", "8f", 0, 0.3674, 0.0631], ["Se", "4a", 0, 0, 0], ["Se", "4c", 0, 0.4516, 0.25], ["Se", "8f", 0, 0.278, 0.6229]], "relaxed_in": "r²SCAN+rVV10", "before_relaxation": {"source": "a calculated one from the Alexandria database", "space_group": "Cmcm", "cell": {"a": 4.182, "b": 13.716, "c": 13.811}, "sites": [["La", "4c", 0, 0.1074, 0.25], ["Sn", "8f", 0, 0.3668, 0.0621], ["Se", "4a", 0, 0, 0], ["Se", "4c", 0, 0.4525, 0.25], ["Se", "8f", 0, 0.2797, 0.6262]]}}, "notes_on_the_results": {"notes": ["Through its 8 Se, La shares faces with 2 La, edges with 10 Sn, and corners with 2 La and 4 Sn. Through its 6 Se, Sn shares edges with 5 La and 5 Sn, and corners with 2 La and 3 Sn (Sn–Se–Sn 133 to 180°).", "No lower state came from starting with parallel or opposed spins."], "on_the_method": {"known_error": "On compounds with a large volume per atom in our tests, it missed measured formation enthalpies by 0.06 eV per atom and volumes by 1.7% on average. Its competing phases and elements may have used any of our builds. Put on one zero, their energies agreed within 0.13 meV per atom in nine of ten, but about one magnetic run in fifty ended in another state."}}, "run_times": {"relaxation_and_ground_state": ["The learned potential PET-MAD, first guess at the structure, which DFT may not use (14 atoms): 15 s on 4 vCPUs (AMD EPYC).", "r²SCAN+rVV10 single point, 2 runs (14 atoms): 25 s (96 k-points, light settings) and 38 s (24 k-points, spin-polarised) on 4 vCPUs (Intel Xeon).", "r²SCAN+rVV10 single point, 9 runs: from 12 s (14 atoms, 96 k-points, spin-polarised, light settings) to 45 s (28 atoms, 48 k-points, spin-polarised, light settings) on 16 vCPUs (Intel Xeon), summing to 3.7 min.", "r²SCAN+rVV10 relaxation (14 atoms, 96 k-points, 5 steps): 22 s on 16 vCPUs (Intel Xeon).", "r²SCAN+rVV10 single point with band energies (14 atoms, 180 k-points, bands at 130 k-points): 20 s on 16 vCPUs (AMD EPYC).", "r²SCAN+rVV10 single point with density of states (14 atoms, 96 k-points, 768-point k-mesh for the density of states): 57 s on 16 vCPUs (Intel Xeon).", "r²SCAN+rVV10+SOC single point with density of states (14 atoms, 96 k-points, 768-point k-mesh for the density of states): 76 s on 16 vCPUs (AMD EPYC).", "Together these used 1.9 vCPU-hours."]}}